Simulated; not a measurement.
{"material": "amorphous Fe₅₃Co₃₁B₁₆", "nominal_atomic_percent": {"B": 16.0, "Co": 31.0, "Fe": 53.0}, "how_its_cells_were_made": "The learned potential PET-OMat-S 1.0 cooled 4 melts of about 100 atoms (starting temperature 2600 to 2800 K) at 72 to 76 K/ps, with its pressure corrected to DFT's, to 45% of their starting temperature, and then to 300 K in a few ps. VASP, in r²SCAN at one k-point, with collinear spin from a ferromagnetic start, then relaxed each glass's atoms and volume at 0 K. So fast a quench leaves more disorder than a real glass has, and the composition may really crystallise or unmix.", "cell": "Number 2 of 4. One cell's values scatter about the glass's.", "atoms_in_the_cell": {"B": 16, "Co": 32, "Fe": 54}, "structure": {"method": "A learned potential's quench, relaxed in r²SCAN by VASP.", "cubic_cell_side_angstrom": 10.276, "positions_angstrom": {"B": [[3.71, 8.66, 6.42], [8.97, 0.25, 1.24], [2.61, 2.59, 4.56], [6.08, 9.27, 3.44], [9.11, 9.39, 2.59], [9.55, 7.76, 4.64], [1.44, 1.07, 8.38], [8.38, 8.44, 8.16], [2.76, 3.19, 6.26], [3.4, 3.0, 1.03], [5.92, 3.69, 5.94], [3.31, 7.75, 0.73], [5.15, 5.69, 8.64], [0.23, 4.84, 4.59], [4.57, 5.4, 3.57], [6.93, 6.61, 4.87]], "Co": [[2.28, 9.2, 1.57], [1.65, 10.25, 9.99], [0.99, 6.78, 4.46], [2.01, 7.17, 7.04], [6.33, 8.92, 8.6], [9.85, 7.17, 8.5], [8.07, 10.18, 7.13], [10.23, 9.54, 8.56], [10.24, 6.19, 0.27], [8.03, 7.27, 0.07], [6.32, 4.01, 8.03], [5.99, 8.25, 6.06], [6.69, 1.95, 6.63], [9.28, 9.79, 4.9], [3.96, 6.53, 2.08], [1.76, 2.34, 10.27], [7.28, 9.08, 1.68], [1.67, 7.77, 9.64], [9.31, 7.24, 2.38], [3.53, 6.16, 9.84], [10.02, 5.55, 6.58], [5.39, 2.53, 0.21], [4.47, 2.7, 7.34], [5.38, 7.35, 3.85], [6.38, 4.84, 4.08], [1.97, 9.18, 5.38], [6.74, 0.14, 5.06], [8.14, 9.77, 9.74], [7.36, 1.32, 0.92], [4.44, 7.51, 7.88], [6.69, 2.55, 4.31], [7.88, 3.2, 9.94]], "Fe": [[4.44, 9.56, 4.72], [0.24, 4.97, 2.5], [8.69, 1.76, 5.47], [4.15, 4.17, 5.11], [0.69, 0.64, 1.8], [6.79, 6.38, 2.23], [7.71, 8.32, 3.97], [8.98, 2.76, 7.76], [5.64, 10.25, 0.19], [2.3, 9.45, 7.78], [6.46, 5.09, 10.2], [1.42, 5.46, 8.62], [3.65, 6.77, 5.37], [0.05, 8.4, 6.49], [4.77, 4.56, 1.47], [2.52, 1.14, 6.26], [2.88, 0.58, 3.48], [3.79, 3.84, 9.4], [0.65, 8.98, 3.37], [6.96, 6.69, 8.27], [4.97, 10.27, 7.24], [0.17, 0.75, 6.78], [3.6, 1.25, 8.93], [5.52, 7.42, 0.11], [2.18, 4.71, 0.88], [4.65, 8.97, 1.99], [8.24, 7.23, 6.32], [4.64, 1.71, 5.17], [8.77, 5.89, 4.22], [3.48, 0.96, 1.17], [4.16, 2.92, 3.0], [5.59, 0.92, 2.76], [2.51, 5.05, 3.47], [5.75, 5.79, 6.38], [8.52, 4.98, 1.27], [3.8, 9.12, 9.62], [2.9, 8.06, 3.52], [1.51, 6.96, 1.81], [1.44, 3.08, 7.94], [8.0, 4.27, 6.07], [0.47, 3.1, 5.66], [3.6, 5.08, 7.4], [8.2, 0.97, 3.17], [8.72, 5.13, 8.69], [9.74, 1.32, 9.69], [8.93, 3.5, 3.75], [10.09, 8.77, 0.68], [1.66, 2.81, 2.52], [0.63, 1.19, 4.23], [9.46, 2.52, 1.62], [6.89, 3.34, 2.1], [6.76, 1.4, 8.79], [1.87, 5.01, 5.87], [0.04, 3.87, 10.06]]}}, "density": {"method": "The volume that VASP's r²SCAN gave after the learned potential's quench.", "known_error": "Against 31 measured amorphous metals it was 3% high on average, and its root-mean-square error in a change was 9%.", "g_per_cm3": 7.76}}